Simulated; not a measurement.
{"formula": "V2Pd9Pt", "space_group": "P4/mmm", "property": "magnetocrystalline anisotropy and orbital moments", "method": {"name": "r²SCAN with spin–orbit coupling, in the projected form, by second variation, summed by tetrahedra", "program": "dft", "known_error": "On 20 ferromagnetic metals in our tests, given their measured structures and orders, it had the measured easy direction for 16 and the anisotropy constant within a factor of two for 10, but another order can reverse its sign. r²SCAN has no unique form for spins that can tilt. On 60 random magnets with small cells, in the DFT code but with smearing, older PAW data and coarser k-meshes, the spin–orbit part in its multicollinear form, which we trust less, differed from the projected form's by a median of 21%, and had the other sign for 6. In the projected form, second variation came within 10% of self-consistent runs for 56 of the 58 of those that had both."}, "notes": ["With so heavy an element, second variation can be a third off a self-consistent result.", "The anisotropy is for 0 K, and includes the dipolar energy. We haven't tested the orbital moments against measurements.", "The remaining notes are on the crystal's structure and ground state.", "r²SCAN can give a metal moments that are too large, or that the real one lacks, and can choose the wrong order."], "values": {"anisotropy_constant_MJ_per_m3": 0.29, "anisotropy_energy_meV_per_magnetic_atom": 0.16, "easy_axis": "c", "direction_is_clear_of_the_k_point_error": true, "orbital_moments_μB": {"spins along c": {"V": -0.009}, "spins along a": {"V": -0.002}}}, "structure": {"cell": {"a": 3.873, "c": 11.74}, "sites": [["V", "2g", 0, 0, 0.3296], ["Pd", "1c", 0.5, 0.5, 0], ["Pd", "2e", 0, 0.5, 0.5], ["Pd", "2h", 0.5, 0.5, 0.337], ["Pd", "4i", 0, 0.5, 0.1739], ["Pt", "1a", 0, 0, 0]], "relaxed_in": "r²SCAN", "starting_structure": "a calculated one from the Alexandria database"}, "ground_state": {"method": "r²SCAN", "program": "dft", "energy_above_hull_meV_per_atom": 40, "magnetic_order": "antiferromagnetic"}, "notes_on_the_results": {"notes": ["In the calculated order, spins are opposed in all of the V–V pairs at 3.87 Å and in all at 4.00 Å. The real crystal's pattern can be another.", "Spin–orbit coupling is added to the collinear state by second variation. In r²SCAN the spin moments within atomic spheres are V ±1.65 μB.", "The easy axis is c. Spins at right angles to it, along a, cost 0.158 meV per magnetic atom more, so K = 0.287 MJ/m³, to within about 0.046 from the k-points and how they are summed.", "In meV per magnetic atom, the energy along a less that along c is made of +0.104 from spin–orbit coupling in second variation with smearing, +0.051 from removing the smearing and +0.003 from the dipolar fields between the atoms (without a sample's shape). Half the change in each element's spin–orbit energy is V +0.050, Pd +0.005, Pt +0.003. That splits what two elements cause together equally between them, and would add up to the first part if second order were exact. Here the shares add up to +0.057, which is far from it, so they are at best a rough guide to which element causes the anisotropy.", "Orbital moments are means over a site's atoms, projected on orthogonalised (Löwdin) atomic orbitals, in second variation, and positive where parallel to the atom's spin.", "The dipolar part is summed over the spin density of the run without spin–orbit coupling. It leaves out each atom's field on itself, taking an atom to be all the points that lie nearest to it.", "In its projected form, r²SCAN sees the spin density only along the direction that is being tested, so a tilt of the spins away from that direction has no exchange field.", "The finest k-mesh has 3,456 points. The directions' energies are summed on it by tetrahedra, which have no smearing but converge more slowly with the k-mesh. The density, the spin and orbital moments and the elements' shares have a Gaussian smearing of 0.1 eV. The PAW data and the cutoff, of 627 eV, are the defaults of the DFT code."]}, "run_times": {"this_property": ["r²SCAN single point (24 atoms, 128 k-points, spin-polarised): 2.5 min on 8 vCPUs (Intel Xeon).", "NumPy and SciPy, dipolar sum over the spin density: 32 s on 8 vCPUs (Intel Xeon).", "r²SCAN single point with force-theorem magnetic anisotropy, continued from the converged state, 3 runs (24 atoms, 128 k-points, spin-polarised): from 3.1 min to 24 min (3,456-point k-mesh for the non-self-consistent bands) on 8 vCPUs (Intel Xeon), summing to 44 min.", "Together these used 6.2 vCPU-hours."]}}